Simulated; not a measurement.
{"material": "amorphous SiO₂/largely crystalline HfO₂ with an oxide layer of 50% Mg and 50% Sm", "family": "dipole layers between amorphous silica and largely crystalline hafnia", "design": {"dopant": "Mg", "codopant": "Sm", "share": 50}, "added_cations_1e14_per_cm2": {"Mg": 3.63, "Sm": 3.63}, "method": "Learned potentials made this structure. NEP89 quenched the two films, and PET-MAD relaxed them, and then, with every mass set to 25 u, melted the middle of the stack at 5000 K, held it at 3200 K for 4.5 ps, cooled it to 1400 K in 9 ps and then to 100 K, and relaxed it. r²SCAN in our DFT code at 500 eV (PAW, Γ point, dipole correction) then relaxed it for up to 12 steps, towards 0.12 eV/Å. Atoms tagged 0 stayed where the potentials put them, and those tagged 2 moved as one body. The undoped stacks' and crystalline oxides' values were calculated beforehand in our DFT code, with the same PAW files. A threshold shift is the vacuum step of a blank, which is the same stack with a layer of HfO₂, less this stack's. The learned potential is poor for open 4f shells, so it melted Y in place of Sm, and only the DFT relaxation tells the two apart. There Sm is trivalent, with its 4f electrons held in the core, so their levels are left out of the gap.", "check_against_measurements": "This method missed its check: for six elements, differences between mean shifts were 0.32 V off, where 0.25 was allowed and predicting no change gives 0.44. That supports a large change's direction, and not its size. The other quantities are unchecked. No measured shift was compared for Sm.", "limits": "There is no silicon channel, gate metal or fixed charge, and the layer was put at the interface by hand. The potentials have no explicit long-range electrostatics. PET-MAD's energies favour large dipoles more than r²SCAN's do, so it probably exaggerates differences between layers. The slab's free faces can set its gap. The melt's height is fixed by an assumed volume for each oxide, which the added thickness mostly repeats.", "note": "This is one small glass. Its step scatters from glass to glass by 0.6 to 1.2 V, depending on the layer, so only the mean of many is a prediction. A state's shares are as our DFT code divides it among the atoms, and another division would give other shares.", "caution": "Some of these results are doubtful; see the notes after them.", "zero_of_the_shifts": "The blank only adds HfO₂ to HfO₂, which should shift nothing, yet its vacuum step lies 0.26 ± 0.05 V from that of the stack with no layer, for an unknown cause. So the zero of these shifts is unsure by about that much, and those from the blank were mostly more negative than the measured ones.", "threshold_shift_of_all_cells_V": {"mean": -0.436, "standard_error": 0.072, "cells": 128, "mean_from_the_stack_with_no_layer": -0.172}, "r2SCAN": {"vacuum_step_hafnia_less_silica_eV": -0.847, "slab_gap_eV": 4.23, "highest_filled_state_shares": {"O": 0.95, "Si": 0.0, "Hf": 0.05, "Sm": 0.0, "Mg": 0.0}, "lowest_empty_state_shares": {"O": 0.47, "Si": 0.01, "Hf": 0.42, "Sm": 0.07, "Mg": 0.04}, "threshold_shift_V": -1.049, "largest_force_left_eV_per_angstrom": 0.175, "dopants": {"Mg": {"effective_coordination_number": 4.01, "oxygen_bond_angstrom": 1.992, "share_of_its_oxygens_on_Si": 0.59, "share_of_its_oxygens_on_Hf": 0.59}, "Sm": {"effective_coordination_number": 5.14, "oxygen_bond_angstrom": 2.311, "share_of_its_oxygens_on_Si": 0.21, "share_of_its_oxygens_on_Hf": 0.79}}, "Si_O_Si_bridges": 42, "oxygens_on_one_Si": 12, "O_O_bonds": 0}, "structure_from_the_learned_potentials": {"cell_angstrom": [10.5, 10.5, 29.0], "elements": "O O O O Si Si O Si Si Si Si O O Si O O O O Si O O O Si O O O Si Si O Si Si Si Si O O O O Si O O O Si O Si O O O O Si O O O O O O Si Si O Si O O O O O Si O O O O Si O O Hf O O O O O O O O O O O O O O Hf O Hf O Hf O O Hf O O O O O Hf Hf O Hf O O O O O Hf O Hf Hf Hf O Hf O Hf O Hf O O O O O O Hf Hf Hf O Hf O O O Hf Hf Hf O O O O Hf Hf O O O Sm O Mg O Sm O Sm O O O O Mg O Sm Mg Mg", "tags": "111001101011111101001001001001000101011101111011100000110100111010100101112111121122211222112212121121212222222112221212121211122212112121121112111111111111111111", "positions_angstrom": [[1.81, 2.816, 10.324], [7.479, 8.857, 15.232], [4.851, 2.707, 14.69], [1.158, 9.436, 7.525], [10.282, 9.322, 8.331], [6.52, 9.694, 14.188], [3.337, 1.978, 12.43], [3.871, 9.848, 6.839], [3.368, 2.448, 14.008], [7.702, 5.45, 6.79], [3.834, 0.194, 9.734], [4.34, 7.502, 11.206], [1.782, 5.056, 11.562], [9.504, 6.571, 12.983], [3.04, 6.317, 13.611], [2.508, 3.847, 13.963], [6.388, 6.367, 6.591], [0.846, 9.184, 12.404], [8.786, 3.986, 9.184], [4.925, 8.612, 6.669], [10.292, 4.434, 9.68], [4.45, 1.598, 9.16], [5.206, 7.167, 7.352], [9.154, 0.007, 11.801], [5.641, 7.363, 8.917], [8.546, 9.056, 5.751], [2.852, 4.968, 12.803], [4.771, 2.083, 7.647], [7.656, 3.997, 6.056], [1.367, 4.347, 10.127], [1.164, 9.407, 5.913], [3.706, 4.853, 8.247], [9.131, 0.048, 6.154], [4.678, 5.112, 9.549], [3.899, 6.18, 7.312], [7.998, 3.536, 10.513], [9.299, 10.493, 7.784], [8.301, 3.854, 12.049], [6.082, 8.786, 12.892], [6.945, 0.6, 13.69], [9.624, 7.906, 7.87], [10.038, 9.14, 11.525], [4.368, 4.6, 12.276], [9.734, 1.125, 12.807], [4.87, 9.997, 10.775], [0.422, 7.996, 5.505], [2.454, 0.399, 10.554], [6.371, 6.012, 11.292], [5.24, 6.502, 10.219], [3.931, 3.467, 7.415], [6.352, 2.299, 7.515], [4.395, 0.877, 6.604], [0.125, 0.099, 5.447], [2.744, 9.601, 5.654], [9.726, 0.598, 14.313], [2.058, 1.675, 11.453], [9.46, 7.758, 6.235], [9.129, 7.795, 11.967], [7.792, 2.586, 6.861], [8.871, 6.288, 6.015], [8.751, 6.388, 14.472], [0.704, 1.614, 12.319], [0.497, 6.793, 13.51], [8.246, 1.367, 5.872], [4.727, 8.927, 11.997], [8.867, 2.793, 8.073], [0.417, 5.879, 16.449], [2.251, 5.004, 8.946], [7.91, 5.144, 8.396], [5.774, 5.314, 12.649], [3.472, 9.816, 8.427], [10.369, 9.217, 9.926], [5.743, 2.955, 16.729], [5.294, 6.058, 19.434], [1.29, 9.527, 23.55], [8.494, 4.758, 17.729], [2.595, 1.286, 14.818], [5.424, 7.6, 16.99], [8.379, 0.194, 17.523], [6.533, 6.029, 23.552], [2.865, 9.821, 19.75], [5.936, 3.831, 18.538], [1.605, 7.777, 21.733], [9.348, 9.532, 23.5], [9.344, 6.036, 23.507], [6.882, 4.073, 12.873], [0.428, 1.072, 18.254], [5.385, 0.779, 23.121], [4.135, 4.286, 21.54], [7.977, 6.033, 22.031], [5.375, 9.579, 18.884], [1.505, 5.866, 18.173], [4.135, 0.78, 21.535], [6.861, 4.281, 21.737], [6.711, 5.887, 18.102], [6.86, 0.781, 21.736], [2.769, 5.867, 19.876], [4.091, 6.039, 23.498], [3.237, 2.475, 19.906], [3.323, 5.22, 17.418], [5.389, 4.281, 23.124], [4.19, 0.853, 18.839], [6.859, 7.781, 21.739], [4.067, 4.278, 19.259], [1.608, 0.779, 21.733], [9.387, 0.781, 21.546], [9.347, 2.531, 23.502], [6.534, 9.531, 23.553], [1.606, 4.283, 21.727], [2.723, 9.529, 22.017], [4.092, 9.532, 23.49], [1.492, 9.687, 18.231], [3.293, 9.976, 15.192], [0.142, 0.779, 23.128], [9.386, 4.283, 21.548], [5.385, 7.78, 23.125], [0.124, 2.676, 16.172], [0.143, 4.28, 23.128], [0.468, 9.723, 16.391], [0.14, 7.778, 23.131], [10.432, 9.283, 19.382], [1.289, 6.026, 23.551], [8.017, 9.566, 19.949], [1.29, 2.533, 23.544], [8.622, 2.516, 19.778], [5.829, 1.067, 17.498], [9.815, 0.866, 16.232], [2.726, 6.031, 22.019], [7.975, 9.531, 22.029], [4.092, 2.532, 23.489], [9.474, 4.385, 19.437], [6.534, 2.53, 23.548], [2.125, 7.81, 17.95], [3.139, 0.018, 17.238], [7.977, 2.53, 22.027], [9.043, 7.797, 19.481], [2.724, 2.532, 22.015], [3.762, 2.645, 17.574], [7.572, 2.793, 15.752], [9.388, 7.778, 21.547], [10.44, 6.344, 19.341], [6.548, 9.491, 17.263], [9.242, 0.612, 19.407], [4.134, 7.779, 21.537], [8.825, 2.533, 12.834], [6.138, 5.182, 16.278], [0.221, 7.728, 15.459], [0.778, 3.974, 18.646], [7.016, 6.911, 15.192], [9.256, 5.119, 12.272], [4.068, 6.325, 15.635], [7.846, 7.735, 17.816], [9.286, 4.324, 15.815], [3.599, 9.313, 13.106], [5.28, 9.849, 15.361], [8.023, 5.979, 19.916], [2.418, 8.202, 15.225], [6.766, 2.397, 13.997], [5.695, 6.229, 13.948], [4.082, 7.818, 19.237], [2.108, 7.935, 13.074], [1.654, 2.592, 17.534]]}, "structure_after_r2SCAN": {"cell_angstrom": [10.5, 10.5, 29.0], "elements": "O O O O Si Si O Si Si Si Si O O Si O O O O Si O O O Si O O O Si Si O Si Si Si Si O O O O Si O O O Si O Si O O O O Si O O O O O O Si Si O Si O O O O O Si O O O O Si O O Hf O O O O O O O O O O O O O O Hf O Hf O Hf O O Hf O O O O O Hf Hf O Hf O O O O O Hf O Hf Hf Hf O Hf O Hf O Hf O O O O O O Hf Hf Hf O Hf O O O Hf Hf Hf O O O O Hf Hf O O O Sm O Mg O Sm O Sm O O O O Mg O Sm Mg Mg", "tags": "111001101011111101001001001001000101011101111011100000110100111010100101112111121122211222112212121121212222222112221212121211122212112121121112111111111111111111", "positions_angstrom": [[1.662, 2.732, 10.134], [7.214, 9.076, 15.194], [4.613, 2.581, 14.639], [1.158, 9.436, 7.525], [10.282, 9.322, 8.331], [6.186, 9.786, 14.138], [3.093, 2.1, 12.344], [3.871, 9.848, 6.839], [3.137, 2.457, 13.946], [7.702, 5.45, 6.79], [3.81, 0.201, 9.735], [4.228, 7.486, 11.119], [1.627, 4.912, 11.509], [9.234, 6.614, 12.82], [2.846, 6.397, 13.352], [2.459, 3.968, 13.987], [6.388, 6.367, 6.591], [0.49, 9.261, 12.51], [8.786, 3.986, 9.184], [4.925, 8.612, 6.669], [10.25, 4.484, 9.641], [4.45, 1.598, 9.16], [5.206, 7.167, 7.352], [8.921, 0.048, 11.597], [5.641, 7.363, 8.917], [8.546, 9.056, 5.751], [2.727, 4.974, 12.688], [4.771, 2.083, 7.647], [7.656, 3.997, 6.056], [1.31, 4.292, 10.039], [1.164, 9.407, 5.913], [3.706, 4.853, 8.247], [9.131, 0.048, 6.154], [4.691, 5.099, 9.526], [3.899, 6.18, 7.312], [7.918, 3.496, 10.446], [9.299, 10.493, 7.784], [8.125, 3.816, 11.991], [5.806, 8.662, 12.988], [6.504, 0.605, 13.385], [9.624, 7.906, 7.87], [9.818, 9.171, 11.448], [4.231, 4.58, 12.162], [9.541, 1.097, 12.662], [4.806, 9.985, 10.797], [0.422, 7.996, 5.505], [2.399, 0.374, 10.517], [6.289, 6.018, 11.312], [5.194, 6.508, 10.201], [3.931, 3.467, 7.415], [6.352, 2.299, 7.515], [4.395, 0.877, 6.604], [0.125, 0.099, 5.447], [2.744, 9.601, 5.654], [9.403, 0.54, 14.142], [1.887, 1.66, 11.336], [9.46, 7.758, 6.235], [8.908, 7.805, 11.75], [7.792, 2.586, 6.861], [8.871, 6.288, 6.015], [8.376, 6.579, 14.245], [0.507, 1.591, 12.16], [0.225, 6.765, 13.363], [8.246, 1.367, 5.872], [4.534, 8.884, 11.973], [8.867, 2.793, 8.073], [-0.054, 5.851, 16.245], [2.251, 5.004, 8.946], [7.91, 5.144, 8.396], [5.628, 5.265, 12.606], [3.472, 9.816, 8.427], [10.386, 9.222, 9.92], [5.336, 2.814, 16.738], [4.746, 5.998, 19.202], [0.641, 9.48, 23.348], [7.962, 4.718, 17.476], [2.281, 1.303, 14.663], [5.108, 7.461, 16.69], [7.896, 0.155, 17.4], [5.883, 5.982, 23.35], [2.275, 9.787, 19.59], [5.467, 3.735, 18.53], [0.955, 7.729, 21.531], [8.698, 9.485, 23.298], [8.695, 5.989, 23.305], [6.709, 4.001, 12.826], [-0.131, 1.11, 18.18], [4.736, 0.732, 22.919], [3.486, 4.239, 21.338], [7.328, 5.985, 21.828], [4.815, 9.445, 18.744], [0.903, 5.801, 18.02], [3.485, 0.732, 21.332], [6.211, 4.234, 21.535], [6.188, 5.824, 17.892], [6.21, 0.733, 21.534], [2.171, 5.801, 19.709], [3.441, 5.992, 23.296], [2.561, 2.423, 19.656], [2.738, 5.135, 17.338], [4.739, 4.233, 22.922], [3.681, 0.752, 18.773], [6.209, 7.734, 21.537], [3.554, 4.224, 19.096], [0.958, 0.732, 21.53], [8.738, 0.733, 21.344], [8.697, 2.483, 23.299], [5.884, 9.484, 23.35], [0.956, 4.236, 21.525], [2.073, 9.481, 21.814], [3.442, 9.484, 23.287], [0.895, 9.742, 18.051], [2.948, 9.995, 15.089], [-0.507, 0.731, 22.925], [8.737, 4.236, 21.345], [4.735, 7.733, 22.923], [-0.225, 2.661, 15.991], [-0.506, 4.232, 22.926], [-0.07, 9.879, 16.258], [-0.509, 7.73, 22.929], [9.875, 9.26, 19.235], [0.64, 5.978, 23.349], [7.402, 9.502, 19.707], [0.64, 2.485, 23.342], [8.015, 2.476, 19.584], [5.421, 0.967, 17.587], [9.187, 1.023, 16.02], [2.076, 5.983, 21.817], [7.326, 9.484, 21.826], [3.443, 2.484, 23.286], [8.853, 4.334, 19.236], [5.884, 2.483, 23.346], [1.369, 7.801, 17.732], [2.667, -0.026, 17.124], [7.328, 2.483, 21.825], [8.522, 7.755, 19.294], [2.075, 2.485, 21.812], [3.392, 2.589, 17.403], [7.393, 2.438, 15.698], [8.738, 7.73, 21.344], [9.866, 6.273, 19.212], [6.166, 9.481, 17.263], [8.688, 0.585, 19.236], [3.485, 7.732, 21.334], [8.685, 2.532, 12.78], [5.525, 4.847, 16.219], [-0.229, 7.859, 15.332], [0.144, 3.934, 18.462], [6.668, 7.19, 15.023], [9.026, 5.112, 12.212], [3.653, 6.118, 15.483], [7.438, 7.656, 17.578], [8.922, 4.346, 15.53], [3.344, 9.316, 12.992], [4.946, 9.925, 15.302], [7.424, 5.938, 19.702], [2.042, 8.258, 15.075], [6.476, 2.34, 13.951], [5.491, 6.094, 13.94], [3.417, 7.738, 19.006], [1.808, 7.972, 13.004], [1.167, 2.549, 17.512]]}, "notes_on_the_results": {"known_limit": "Where our DFT code holds a lanthanide's 4f shell in the core, it uses pslibrary's PAW files with an added f projector. That projector was set by agreement with VASP, so a repeat in VASP isn't wholly independent. "}, "run_times": ["melt and quench of 2 cells with the learned potential PET-MAD, 64 runs (162 atoms): 2,073 to 5,385 s each on 4 vCPUs (AMD EPYC, Intel Xeon).", "r²SCAN relaxation in our DFT code, 128 runs (162 atoms): 126 to 837 s each on 16 vCPUs (AMD EPYC, Intel Xeon).", "HSE06 single point in our DFT code, 4 runs (162 atoms): 454 to 574 s each on 16 vCPUs (AMD EPYC)."]}